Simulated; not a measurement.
{"formula": "Sc3Au4Zn", "space_group": "P4/mmm", "property": "orbital make-up of the electronic states", "method": {"name": "r²SCAN, with Löwdin's projections of the states", "program": "our DFT code", "known_error": "In our tests on 61 crystals, our DFT code and VASP agreed within 0.05 eV on a centre and 1 point on a share nine times in ten, but another choice of orbitals often changes a share by 10 to 60% of itself, and typically moves a centre by 0.1 eV, or by 0.3 for an early metal's d and 0.7 for a metal's p."}, "notes": ["Our DFT code projects the states on free atoms' orbitals, made orthogonal by Löwdin's method, and our own script averages over energy, so counts and shares are approximate.", "A shell's centre is the mean energy of the middle 80% of its filled states, over all its element's atoms, and its marks are the means around their 10% and 90% points. Its count includes its share of the bonds, so a formally empty shell has one too.", "In our tests against measurement (in arXiv:1505.05245 and arXiv:2007.11150), r²SCAN put the d states of Zn and Cd 1.6 to 3.2 eV too high.", "Energies are from the Fermi level, and states are counted down to −12 eV, or −17 for Sc 3d and Zn 3d. A shell may have gaps between its marks, so its centre is a mean and needn't be a level. Weight in a distant band can pull a mark far out, and the centre too.", "Densities of states are of both spins, and are converged to about 5%, except beside narrow peaks and in dips. Those at the Fermi level are averaged over about 0.1 eV, so beside a steep edge they take in its tail.", "The rest of the states lies in shells that aren't named, such as most elements' outer s, or in no orbital, as between the atoms. Most metals' empty p shells aren't projected on, so their neighbours' counts and shares take in part of that weight.", "The d shell of Sc is wide enough to take in part of the neighbours' states, so its weight in the filled states and at the Fermi level can be too high.", "These states are calculated without spin–orbit coupling, which would split Au 5d."], "values": {"filled_shells": {"Sc 3d": {"electrons_per_atom": 1.9, "centre_eV": -2.58, "lower_mark_eV": -5.9, "upper_mark_eV": -0.3}, "Au 5d": {"electrons_per_atom": 9.6, "centre_eV": -5.2, "lower_mark_eV": -6.2, "upper_mark_eV": -4.0}, "Zn 3d": {"electrons_per_atom": 10.0, "centre_eV": -7.81, "lower_mark_eV": -8.0, "upper_mark_eV": -6.9}}, "states_at_the_fermi_level_per_eV_per_atom": 0.46, "mean_states_per_eV_per_atom_in_ranges_from_the_fermi_level": {"−1.5 to 0 eV": 0.44, "−0.3 to 0 eV": 0.5, "0 to 0.3 eV": 0.55, "0 to 1.5 eV": 0.9}, "shares_at_the_fermi_level_percent": {"Sc 3d": 57, "Au 5d": 8, "the rest": 34}, "states_at_the_fermi_level_per_eV_per_atom_of_its_element": {"Sc 3d": 0.71, "Au 5d": 0.078, "Zn 3d": 0.004}}, "structure": {"cell": {"a": 3.334, "c": 13.266}, "sites": [["Sc", "1a", 0, 0, 0], ["Sc", "2g", 0, 0, 0.2624], ["Au", "2h", 0.5, 0.5, 0.129], ["Au", "2h", 0.5, 0.5, 0.3858], ["Zn", "1b", 0, 0, 0.5]], "relaxed_in": "r²SCAN", "starting_structure": "a calculated one from the Alexandria database"}, "ground_state": {"method": "r²SCAN", "program": "our DFT code", "energy_above_hull_meV_per_atom": 67, "magnetic_order": "none"}, "notes_on_the_results": {"notes": ["Within 1.5 eV of the Fermi level the density of states, per eV and atom and averaged over about 0.1 eV, is highest (1.13) at +1.45 eV. Within 1.5 eV of the Fermi level it is lowest (0.32) at the lower end of that range."]}, "run_times": {"this_property": ["Our DFT code, r²SCAN single point with density of states (8 atoms, 363 k-points, 2,000-point k-mesh for the density of states): 15 s on 16 vCPUs (AMD EPYC)."]}}